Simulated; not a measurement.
{"formula": "LiLuMnO3", "space_group": "Cmcm", "property": "band gap", "method": {"name": "HSE06, without phonons or spin–orbit coupling", "program": "dft", "known_error": "In our tests on 44 magnetic insulators of 3d metals, HSE06 missed the measured gap, mostly an edge of absorption, by 0.7 eV on average, and was usually too wide."}, "notes": ["Whether the gap is direct is judged in the zone of the magnetic cell, which is twice as large as the crystal's primitive cell and folds its bands.", "Excitations within a partly filled d shell can absorb light far below this gap.", "The remaining notes are on the crystal's structure and ground state.", "r²SCAN+U can choose the wrong magnetic order, or give one to a crystal that really has none."], "structure": {"cell": {"a": 3.592, "b": 10.316, "c": 9.357}, "sites": [["Li", "4c", 0, 0.2785, 0.25], ["Lu", "4a", 0, 0, 0], ["Mn", "4c", 0, 0.5278, 0.25], ["O", "4c", 0, 0.0972, 0.25], ["O", "8f", 0, 0.3969, 0.0892]], "relaxed_in": "r²SCAN+U (U = 1.7 eV on Mn)", "starting_structure": "a calculated one from the Open Quantum Materials Database"}, "values": {"band_gap_eV": 2.89, "gap_type": "indirect", "least_direct_gap_eV": 2.98, "sizes_of_the_largest_moments_within_atomic_spheres_μB": {"Mn": 3.76}}, "ground_state": {"method": "r²SCAN+U", "program": "dft", "energy_above_hull_meV_per_atom": 336, "band_gap_eV": 2.02, "magnetic_order": "antiferromagnetic"}, "run_times": {"this_property": ["HSE06 single point with band energies (24 atoms, 24 k-points, bands at 5 k-points, spin-polarised): 46 s on 16 vCPUs (AMD EPYC)."]}}